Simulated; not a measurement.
{"formula": "NiSeO2", "space_group": "P1", "property": "Bader charges", "method": {"name": "r²SCAN+U (U = 2.4 eV on Ni), with Bader's analysis of the density", "program": "our DFT code", "known_error": "In our tests on over 100 crystals, our DFT code's and VASP's mean charges of an element differed by 0.01 e in the median, and by about 0.3 e at most, in perchlorates, where our DFT code's match a calculation with all the electrons."}, "notes": ["Sites are numbered by element in the order of the structure's list, and are given only where an element's atoms differ by 0.05 e or more.", "A Bader charge is not an oxidation state: in a salt it's usually smaller, and in an alloy it also counts how the atoms share the space.", "Our own script averages the atoms' charges, and gives any maximum of the density on a bond between two like atoms of a non-metal or metalloid to those atoms.", "The remaining notes are on the crystal's structure and ground state.", "In our tests on oxides of divalent Mn or Ni, the gap in r²SCAN with a U was mostly too narrow, by up to 1.8 eV.", "r²SCAN+U can choose the wrong magnetic order, or give one to a crystal that really has none."], "values": {"mean_charges_e": {"Ni": 1.17, "Se": 1.09, "O": -1.13}, "charges_of_unlike_sites_e": {"Ni1": 1.07, "Ni2": 1.28, "Se1": 2.09, "Se2": 0.09}, "mean_basin_volumes_Å3": {"Ni": 10.9, "Se": 19.5, "O": 13.7}}, "structure": {"cell": {"a": 3.483, "b": 5.271, "c": 6.291, "alpha": 88.37, "beta": 87.6, "gamma": 89.68}, "sites": [["Ni", "1a", 0, 0, 0], ["Ni", "1a", 0.2016, 0.5157, 0.1744], ["Se", "1a", -0.0317, 0.4747, 0.6913], ["Se", "1a", 0.5006, 1.0084, 0.2806], ["O", "1a", 0.1734, 0.6625, 0.8864], ["O", "1a", 0.1855, 0.195, 0.7503], ["O", "1a", 0.241, 0.5742, 0.4741], ["O", "1a", 0.7019, 0.309, 0.1421]], "relaxed_in": "r²SCAN+U (U = 2.4 eV on Ni)", "starting_structure": "a calculated one from the Alexandria database"}, "ground_state": {"method": "r²SCAN+U", "program": "our DFT code", "energy_above_hull_meV_per_atom": 320, "magnetic_order": "antiferromagnetic"}, "run_times": {"this_property": ["Our DFT code, r²SCAN+U single point with Bader charges (16 atoms, 192 k-points, spin-polarised): 1.8 min on 16 vCPUs (Intel Xeon)."]}}